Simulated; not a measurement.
{"formula": "La6In5Al", "space_group": "Immm", "property": "orbital make-up of the electronic states", "method": {"name": "r²SCAN, with Löwdin's projections of the states", "program": "our DFT code", "known_error": "In our tests on 61 crystals, our DFT code and VASP agreed within 0.05 eV on a centre and 1 point on a share nine times in ten, but another choice of orbitals often changes a share by 10 to 60% of itself, and typically moves a centre by 0.1 eV, or by 0.3 for an early metal's d and 0.7 for a metal's p."}, "notes": ["Our DFT code projects the states on free atoms' orbitals, made orthogonal by Löwdin's method, and our own script averages over energy, so counts and shares are approximate.", "A shell's centre is the mean energy of the middle 80% of its filled states, over all its element's atoms, and its marks are the means around their 10% and 90% points. Its count includes its share of the bonds, so a formally empty shell has one too.", "Energies are from the Fermi level, and states are counted down to −12 eV, or −17 for La 5d, In 5s, In 5p and Al 3p. A shell may have gaps between its marks, so its centre is a mean and needn't be a level. Weight in a distant band can pull a mark far out, and the centre too.", "Densities of states are of both spins, and are converged to about 5%, except beside narrow peaks and in dips. Those at the Fermi level are averaged over about 0.1 eV, so beside a steep edge they take in its tail.", "The rest of the states lies in shells that aren't named, such as most elements' outer s, or in no orbital, as between the atoms. Most metals' empty p shells aren't projected on, so their neighbours' counts and shares take in part of that weight.", "The d shell of La is wide enough to take in part of the neighbours' states, so its weight in the filled states and at the Fermi level can be too high.", "The f shell of La is empty in the free atom, so its count is mixed in from other states, and its weight in the filled states and at the Fermi level depends much on the projection.", "These states are calculated without spin–orbit coupling, which would split In 5p."], "structure": {"cell": {"a": 5.572, "b": 7.856, "c": 16.704}, "sites": [["La", "4g", 0, 0.257, 0], ["La", "8l", 0, 0.2463, 0.3363], ["In", "2b", 0, 0.5, 0.5], ["In", "4i", 0, 0, 0.1662], ["In", "4j", 0.5, 0, 0.3295], ["Al", "2c", 0.5, 0.5, 0]], "relaxed_in": "r²SCAN", "starting_structure": "a calculated one from the Alexandria database"}, "values": {"filled_shells": {"La 5d": {"electrons_per_atom": 2.2, "centre_eV": -1.77, "lower_mark_eV": -5.2, "upper_mark_eV": -0.3}, "La 4f": {"electrons_per_atom": 0.1, "centre_eV": -1.0, "lower_mark_eV": -3.2, "upper_mark_eV": -0.2}, "In 5s": {"electrons_per_atom": 1.2, "centre_eV": -5.38, "lower_mark_eV": -6.3, "upper_mark_eV": -3.6}, "In 5p": {"electrons_per_atom": 1.9, "centre_eV": -1.49, "lower_mark_eV": -3.6, "upper_mark_eV": -0.4}, "Al 3p": {"electrons_per_atom": 1.9, "centre_eV": -1.39, "lower_mark_eV": -3.1, "upper_mark_eV": -0.4}}, "states_at_the_fermi_level_per_eV_per_atom": 0.39, "mean_states_per_eV_per_atom_in_ranges_from_the_fermi_level": {"−1.5 to 0 eV": 0.76, "−0.3 to 0 eV": 0.59, "0 to 0.3 eV": 0.33, "0 to 1.5 eV": 1.23}, "shares_at_the_fermi_level_percent": {"La 5d": 64, "In 5p": 18, "La 4f": 7, "Al 3p": 4, "In 5s": 4, "the rest": 3}, "states_at_the_fermi_level_per_eV_per_atom_of_its_element": {"La 5d": 0.5, "La 4f": 0.052, "In 5s": 0.034, "In 5p": 0.17, "Al 3p": 0.2}}, "ground_state": {"method": "r²SCAN", "program": "our DFT code", "energy_above_hull_meV_per_atom": 35, "magnetic_order": "none"}, "notes_on_the_results": {"notes": ["Within 1.5 eV of the Fermi level the density of states, per eV and atom and averaged over about 0.1 eV, is highest (2.23) at +0.80 eV. Within 1.5 eV of the Fermi level it is lowest (0.32) at +0.25 eV."]}, "run_times": {"this_property": ["Our DFT code, r²SCAN single point with density of states (12 atoms, 7×7×7 k-mesh, 13×13×13 k-mesh for the density of states): 76 s on 16 vCPUs (AMD EPYC)."]}}